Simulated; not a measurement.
{"formula": "Mn2Ni9In", "space_group": "P4/mmm", "property": "plasma frequency and Fermi velocity", "method": {"name": "r²SCAN", "program": "The DFT code and BoltzTraP2 26.3.1", "known_error": "In our tests on 28 metals, its plasma frequencies missed the measured ones by 13% in the median and were mostly too high, most of all in the magnets Fe and FeSn, at 1.7 and 2.6 times the measured."}, "notes": ["BoltzTraP2 interpolated the bands from 2288 irreducible k-points. The sums over the Fermi surface are at 300 K, without spin–orbit coupling. The plasma frequency is Drude's, unscreened. All electrons are taken to have one mean free path λ, which isn't calculated. Correlations that make electrons heavier are left out.", "These are the figures of the magnetic order that is given, and can change much with that order.", "The remaining notes are on the crystal's structure and ground state.", "r²SCAN can give a metal moments that are too large, or that the real one lacks, and can choose the wrong order."], "caution": "The crystal's structure or ground state is in some doubt; see the notes after the results.", "structure": {"cell": {"a": 3.609, "c": 10.746}, "sites": [["Mn", "2g", 0, 0, 0.3382], ["Ni", "1c", 0.5, 0.5, 0], ["Ni", "2e", 0, 0.5, 0.5], ["Ni", "2h", 0.5, 0.5, 0.3376], ["Ni", "4i", 0, 0.5, 0.1777], ["In", "1a", 0, 0, 0]], "relaxed_in": "r²SCAN", "starting_structure": "a calculated one from the Alexandria database"}, "values": {"plasma_frequency_eV": 4.98, "rms_fermi_velocity_1e5_m_per_s": 4.58, "resistivity_times_mean_free_path_1e-16_ohm_m2": 10.7, "lowest_plasma_frequency_eV": 4.69, "highest_plasma_frequency_eV": 5.11, "resistivity_times_mean_free_path_along_best_axis_1e-16_ohm_m2": 9.61, "resistivity_times_mean_free_path_along_worst_axis_1e-16_ohm_m2": 13.8, "spin_polarisation_of_current_percent": 60}, "ground_state": {"method": "r²SCAN", "program": "dft", "energy_above_hull_meV_per_atom": 32, "magnetic_order": "ferromagnetic", "kind_of_order_is_decided_in_this_method": false}, "notes_on_the_results": {"notes": ["The plasma frequency is 5.11 eV in the ab plane and 4.69 along c, with a root mean square of 4.98.", "The resistivity times λ is 9.61 × 10⁻¹⁶ Ω m² in the ab plane and 13.8 along c, with a harmonic mean of 10.7.", "The mean plasma frequency is 4.45 eV for the majority spin and 2.22 eV for the minority spin, which add in squares. In these sums the two spins have 0.19 and 0.34 states per eV and atom, with root-mean-square velocities of 6.90 and 2.54 × 10⁵ m/s. With one relaxation time, the current's spin polarisation is 60%, in favour of the majority spin.", "The remaining notes are on the crystal's structure and ground state.", "The magnetic order is undecided, since the lowest states are too close to rank with confidence."]}, "run_times": {"this_property": ["r²SCAN single point with band energies, 18 runs (12 atoms, 784 k-points, spin-polarised): from 14 s (bands at 60 k-points) to 49 s (bands at 320 k-points) on 16 vCPUs (AMD EPYC), summing to 9.8 min.", "BoltzTraP2, band interpolation and Boltzmann transport, 5 runs (12 atoms): from 21 s (22 bands, 156 irreducible k-points) to 81 s (24 bands, 2,288 irreducible k-points) on 4 vCPUs (AMD EPYC), summing to 3.2 min.", "Together these used 2.8 vCPU-hours."]}}